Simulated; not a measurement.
{"formula": "FeVF6", "space_group": "R-3", "property": "refractive index and optical absorption", "method": {"name": "r²SCAN+U by independent particles, moved to HSE06's gap, without excitons, local fields, phonons or spin–orbit coupling", "program": "dft", "known_error": "We have no test on magnets, and in our tests on 54 other crystals with direct gaps over 1.2 eV, it missed the refractive index measured below the gap by 3% on average."}, "notes": ["In a magnet one shift for all transitions is crude, and those within an ion's own shell, which colour many such crystals, are missing.", "The onsets share the error of HSE06's gap. In our tests on 44 magnetic insulators of 3d metals, HSE06 missed the measured gap, mostly an edge of absorption, by 0.7 eV on average, and was usually too wide.", "Coordinates of k are in the reciprocal axes of the conventional cell.", "The remaining notes are on the crystal's structure and ground state.", "In our tests on five chlorides and bromides, the gap in r²SCAN with a U was up to 1.5 eV too narrow. We have tested no fluoride, whose gap may be several eV too narrow.", "r²SCAN+U can choose the wrong magnetic order, or give one to a crystal that really has none."], "values": {"refractive_index_at_long_wavelengths": 1.67, "electronic_permittivity": 2.78, "refractive_index_at_589_nm": 1.78, "refractive_index_at_589_nm_by_polarisation": {"across c": 1.77, "along c": 1.8}, "birefringence_at_long_wavelengths": 0.019, "birefringence_at_589_nm": 0.028, "abbe_number": null, "onset_of_direct_absorption_at_1_per_μm_eV": 2.7, "onset_above_band_gap_eV": 0.18, "onset_of_direct_absorption_at_10_per_μm_eV": 2.76, "direct_absorption_at_589_nm_per_μm": 0, "efficiency_of_an_ideal_solar_cell_0.5_μm_thick_by_direct_absorption_percent": 7.5}, "structure": {"cell": {"a": 5.078, "c": 13.459}, "sites": [["Fe", "3a", 0, 0, 0], ["V", "3b", 0, 0, 0.5], ["F", "18f", -0.0014, 0.3834, 0.75]], "relaxed_in": "r²SCAN+U (U = 2.5 eV on Fe and 1 eV on V)", "starting_structure": "a calculated one from the Alexandria database"}, "ground_state": {"method": "r²SCAN+U", "program": "dft", "energy_above_hull_meV_per_atom": 1, "magnetic_order": "ferrimagnetic"}, "notes_on_the_results": {"notes": ["Every transition is moved up by 1.29 eV, which makes the least direct gap 2.68 eV, as in HSE06. The band gap in HSE06 is 2.52 eV, and without phonons nothing is absorbed between the two.", "The transition across r²SCAN+U's least direct gap, at the zone-boundary point k = (0, 0.5, 1), is forbidden or nearly so: its Kane energy 2|p|²/m is under 0.01 eV. No transition at that point up to 3.0 eV higher has a mean Kane energy of 1 eV. But absorption is strong just above that gap, so the transition across the least direct gap doesn't describe the edge.", "The polarisations' onsets lie close together: their spread, from where one reaches 1 per μm to where all do, is 0.01 eV.", "Up to 10 eV, the mean ε₂, smoothed, has 5 peaks, of which the lowest in energy and the most prominent are 3.4 at 2.9 eV, 2.1 at 3.9 eV, 2.2 at 6.4 eV and 4.0 at 9.3 eV.", "The mean index rises by 0.2181 from 656 to 486 nm, for an Abbe number of 3.6, which doesn't count, since the crystal absorbs at or near those wavelengths.", "Sunlight (AM1.5G) offers 6.0 mA/cm² above the band gap of 2.52 eV, of which a film 500 nm thick on a mirror, with no reflection at its front, absorbs 3.7 by direct transitions. With only the radiative loss of a perfect absorber with that gap, a film's efficiency would be 7.5%."]}, "run_times": {"this_property": ["HSE06 single point with band energies (8 atoms, 4×4×4 k-mesh, bands at 1 k-point, spin-polarised): 22 s on 16 vCPUs (AMD EPYC).", "r²SCAN+U single point with independent-particle optics, 2 runs (8 atoms, 432 k-points, spin-polarised): 53 s (1 k-point for the optics, 21 empty bands) and 6.4 min (33 empty bands) on 4 vCPUs (AMD EPYC).", "Together these used 35 vCPU-minutes."]}}